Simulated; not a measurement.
{"formula": "Nd2Ti2O7", "space_group": "P2_1", "property": "the electronic and static permittivities, Born charges and optical vibrations at Γ", "method": {"name": "the dielectric response, starting from the crystal as relaxed in RPBE", "program": "our DFT code", "run_in": "RPBE", "as_run": ["Our DFT code calculated the response to a field and the vibrations at Γ by perturbation theory in RPBE, for the relaxed crystal."], "by_quantity": ["birefringence: RPBE, of the electrons alone, at long wavelengths; in size", "refractive index: RPBE, of the electrons alone, at long wavelengths"], "in_general": "Perturbation theory gives the electronic permittivity and, except in most magnets, the Born charges. Where it can't take the ground state's functional, another stands in. Harmonic vibrations give the ions' part. Against measurements, r²SCAN's electronic permittivity was typically 5% off (HSE06's 2%), at worst 31% high or 66% low, and the top frequency 3%. Across 120 crystals, r²SCAN's static permittivity was typically 4% off below 20, and 21% above. Our DFT code gives the electrons' response and force constants. A repeat uses VASP. Our own scripts take slopes where runs give only forces or Berry phases, impose symmetry and sum rules, find the modes, and apply Gonze and Lee's formulas.", "caveats": ["Our PAW files hold the 4f electrons of Nd in the core, as those of a trivalent ion, so its 4f moments and levels are left out unless a method treats that shell by name."]}, "notes": ["Our DFT code calculated the response to a field and the vibrations at Γ by perturbation theory in RPBE, for the relaxed crystal."], "structure": {"cell": {"a": 7.719, "b": 5.59, "c": 13.556, "beta": 98.31}, "sites": [["Nd", "2a", 0.1456, 0, 0.0675], ["Nd", "2a", 0.232, 0.616, 0.4207], ["Nd", "2a", 0.2834, 0.1301, 0.6273], ["Nd", "2a", 0.3511, 0.5736, 0.8807], ["Ti", "2a", 0.0332, 0.6088, 0.6259], ["Ti", "2a", 0.068, 0.0715, 0.8215], ["Ti", "2a", 0.4132, 0.562, 0.1732], ["Ti", "2a", 0.4698, 0.1108, 0.3715], ["O", "2a", 0.0172, 0.937, 0.6821], ["O", "2a", 0.05, 0.364, 0.5267], ["O", "2a", 0.0756, 0.8062, 0.9044], ["O", "2a", 0.1205, 0.4249, 0.7311], ["O", "2a", 0.1323, 0.2882, 0.9272], ["O", "2a", 0.1719, 0.6708, 0.1871], ["O", "2a", 0.221, 0.0554, 0.385], ["O", "2a", 0.2736, 0.7163, 0.5949], ["O", "2a", 0.3286, 0.0111, 0.806], ["O", "2a", 0.3705, 0.2807, 0.1144], ["O", "2a", 0.4118, 0.772, 0.0602], ["O", "2a", 0.4268, 0.4382, 0.3198], ["O", "2a", 0.4642, 0.3653, 0.5284], ["O", "2a", 0.4942, 0.4257, 0.7331]], "relaxed_in": "RPBE", "starting_structure": "a measured one from the Crystallography Open Database"}, "values": {"electronic_permittivity": 5.28, "static_permittivity": 43.9, "refractive_index": 2.298, "birefringence": 0.138, "lowest_optical_vibration_at_Γ_in_cm⁻¹": 48, "highest_vibration_at_Γ_without_the_longitudinal_shift_in_cm⁻¹": 774, "highest_vibration_at_Γ_with_the_longitudinal_shift_in_cm⁻¹": 806}, "notes_on_the_results": {"notes": ["Electronic permittivity ε∞, with the ions held: 5.35 along b, and from 4.93 to 5.56 in the plane of a and c, with a mean of 5.28. Well below the gap and above the vibrations, the mean gives a refractive index of 2.298, and the birefringence is 0.138.", "Born charges in e, as means over directions, with their range over an element's sites: Nd +3.89 to +4.37, Ti +5.08 to +5.40, O −2.91 to −2.39.", "Static permittivity, with the ions free and the cell held: 33.9 along b, and from 25.4 to 72.3 in the plane of a and c, with a mean of 43.9. Of the 38.6 that the ions add to the mean, 6.01 comes from the vibration at 185 cm⁻¹ (kinetic energy 63% O, 21% Ti and 16% Nd) and 4.10 from that at 110 cm⁻¹ (50% Nd and 43% Ti). The lowest vibration that adds 0.1 or more is at 48 cm⁻¹ (73% Nd, 16% Ti and 12% O), and adds 1.86. The polar vibrations' mean frequency, weighted by what each adds and taken over inverse squares, is 115 cm⁻¹.", "Optical vibrations at Γ, without the longitudinal shift, run from 48 to 774 cm⁻¹, and number 129. The lowest one's kinetic energy is 73% Nd, 16% Ti and 12% O, and the highest one's 85% O and 15% Ti. With the field that a long polar wave brings, the highest frequency in any direction is 806 cm⁻¹."]}, "run_times": {"this_calculation": ["Our DFT code, RPBE DFPT Γ-point phonons, permittivity and Born charges with their ground state (44 atoms, 18 k-points, 144-point k-mesh for the field's response in a reduced basis): 64 min on 16 vCPUs (AMD EPYC)."]}}